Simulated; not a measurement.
{"material": "Ag(001) on GeO₂(100) (rutile structure)", "family": "metal films on oxides and halides", "design": {"metal": "Ag(001)", "substrate": "r-GeO2(100)"}, "interface": "Ag(001) on GeO₂(100) (rutile structure)", "metal_structure": "fcc", "model": "A clean film on a clean face, at 0 K. It is strained to a common cell with at least six of its atoms to a layer, and never to a smaller one or a multiple of that, even where the two lattices match, so it usually meets the face at many different sites. The work of adhesion is the work to part them, or twice the metal's surface energy if that is less. The contact angle follows from it by the Young–Dupré equation.", "method": "r²SCAN+rVV10 with PAW at 450 eV, in the DFT code. The learned potential PET-MAD searched for the face's reconstruction and the film's placing, and DFT relaxed the lowest that it found, with the ceramic's lower half held and the film's outer layers rigid. There is no dipole correction. Each material's crystal and surface energy, and an insulator's band edges, were calculated once beforehand, and aren't among this design's timed runs.", "check_against_measurements": {"summary": "The work of adhesion was compared with published wetting, mostly read at second hand (Harding 1970, Ogino 1973, Li 1992, Gladkikh 2015, and others). Nearly all is of liquid drops, whose works were divided by 0.78, the median ratio of the liquids' measured tensions to the calculated surface energies. On 46 pairs, changes were 0.73 J/m² off, against 0.84 for predicting none, but changes of substrate alone were no better than predicting none, and Fe, Co and Ni on silica came out about 1 J/m² too low. So the least change is supported only for a change of metal. A single contact angle, fitted to all pairs, does better, at 0.60. Pairs that reacted in the laboratory were left out, though some are allowed here, such as Ti on MgO. The angle was not scored, and the height and the barrier are unchecked. Three pairs that were found later, on Y₂O₃ and BaTiO₃, were missed by 0.4 to 0.6 J/m², and leave those figures nearly as they are. Only 16 of the listed crystals were compared, so the rest are unchecked, as are films of Sb, Bi and compounds.", "properties": {"work of adhesion": {"bar": "missed, with an error in a change of 0.73 J/m² where at most 0.45 was allowed, and 73% of signs right where 80% were needed", "least_change_taken_as_resolved": "0.8 J/m²"}}, "failed": {"a work of adhesion's change between two substrates": "an error in a change of 0.68 J/m², against a bar of 0.45 and 0.60 for predicting no change"}}, "warnings": ["A barrier below about 1 eV may be no barrier at all, since r²SCAN's Fermi level stops near its own conduction edge, which lies up to 0.8 eV below HSE06's."], "caution": "Some of these results are doubtful; see the notes after them.", "work_of_adhesion_J_per_m2": 0.68, "work_to_part_J_per_m2": 0.68, "work_to_part_before_sides_relax_J_per_m2": 0.72, "work_to_part_by_PET_MAD_J_per_m2": 0.39, "contact_angle_degrees": 118, "metal_surface_energy_J_per_m2": 1.29, "ceramic_surface_energy_mean_of_both_faces_J_per_m2": 1.46, "first_layer_above_highest_ceramic_atom_angstrom": 2.33, "first_layer_to_nearest_ceramic_atom": {"Ag–O": {"least_angstrom": 2.44, "mean_angstrom": 2.79}, "Ag–Ge": {"least_angstrom": 3.44, "mean_angstrom": 3.67}}, "in_the_top_angstrom_of_a_cell_of_the_bare_face": "1 O and 1 Ge", "area_angstrom2": 75.7, "film_principal_strains": [-0.0349, -0.0556], "angle_as_laid_between_film_shortest_in_plane_bond_and_face_shortest_repeat_degrees": 18.8, "k_mesh": [3, 3, 1], "electron_barrier_with_HSE06_edges_eV": -0.3, "ceramic_HSE06_gap_on_its_mesh_eV": 3.82, "barrier_range_over_the_middle_atoms_eV": 0.09, "barrier_definition": "The bulk's HSE06 conduction edge, lined up on the electrostatic potential at the slab's middle atoms, less the slab's r²SCAN+rVV10 Fermi level. The range is the span of those atoms' line-ups. That span is between single sites of a thin, relaxed slab, and isn't the mean's error. In 173 test designs the innermost atoms alone moved the mean by at most about 0.25 eV.", "bulk_HSE06_and_r2SCAN_edges_seconds_on_16_CPUs": 10, "structure_relaxed_by_PET_MAD": {"cell_angstrom": [[0.0, 8.606, 0.0], [-8.795, 0.0, 0.0], [0.0, 0.0, 28.481]], "elements": ["O", "O", "O", "O", "O", "O", "Ge", "Ge", "Ge", "Ge", "Ge", "Ge", "O", "O", "O", "O", "O", "O", "O", "O", "O", "O", "O", "O", "Ge", "Ge", "Ge", "Ge", "Ge", "Ge", "O", "O", "O", "O", "O", "O", "O", "O", "O", "O", "O", "O", "Ge", "Ge", "Ge", "Ge", "Ge", "Ge", "O", "O", "O", "O", "O", "O", "O", "O", "O", "O", "O", "O", "Ge", "Ge", "Ge", "Ge", "Ge", "Ge", "O", "O", "O", "O", "O", "O", "Ag", "Ag", "Ag", "Ag", "Ag", "Ag", "Ag", "Ag", "Ag", "Ag", "Ag", "Ag", "Ag", "Ag", "Ag", "Ag", "Ag", "Ag", "Ag", "Ag", "Ag", "Ag", "Ag", "Ag", "Ag", "Ag", "Ag", "Ag", "Ag", "Ag", "Ag", "Ag", "Ag", "Ag", "Ag", "Ag", "Ag", "Ag", "Ag", "Ag"], "positions_angstrom": [[-2.808, 8.596, 5.5], [-7.205, 8.596, 5.5], [-2.808, 2.859, 5.5], [-7.205, 2.859, 5.5], [-2.808, 5.728, 5.5], [-7.205, 5.728, 5.5], [-2.289, 1.425, 6.474], [-6.687, 1.425, 6.474], [-2.289, 4.294, 6.474], [-6.687, 4.294, 6.474], [-2.289, 7.162, 6.474], [-6.687, 7.162, 6.474], [-1.214, 8.606, 7.255], [-5.612, 8.606, 7.255], [-1.214, 2.868, 7.255], [-5.612, 2.868, 7.255], [-1.214, 5.737, 7.255], [-5.612, 5.737, 7.255], [-3.49, 1.433, 7.864], [-7.887, 1.433, 7.864], [-3.49, 4.301, 7.864], [-7.887, 4.301, 7.864], [-3.49, 7.17, 7.864], [-7.887, 7.17, 7.864], [-0.013, 8.605, 8.679], [-4.41, 8.605, 8.679], [-0.013, 2.868, 8.679], [-4.41, 2.868, 8.679], [-0.013, 5.736, 8.679], [-4.41, 5.736, 8.679], [-0.854, 1.434, 9.542], [-5.252, 1.434, 9.542], [-0.854, 4.303, 9.542], [-5.252, 4.303, 9.542], [-0.854, 7.172, 9.542], [-5.252, 7.172, 9.542], [-3.068, 0.002, 10.089], [-7.466, -0.003, 10.097], [-3.068, 2.87, 10.092], [-7.465, 2.866, 10.094], [-3.068, 5.737, 10.089], [-7.465, 5.736, 10.097], [-2.183, 1.438, 10.877], [-6.583, 1.43, 10.882], [-2.184, 4.307, 10.877], [-6.581, 4.299, 10.882], [-2.186, 7.176, 10.875], [-6.58, 7.167, 10.884], [-1.266, 0.012, 11.733], [-5.665, -0.011, 11.746], [-1.268, 2.881, 11.736], [-5.664, 2.857, 11.742], [-1.268, 5.748, 11.732], [-5.665, 5.728, 11.748], [-3.371, 1.424, 12.361], [-7.774, 1.447, 12.371], [-3.371, 4.294, 12.366], [-7.774, 4.314, 12.363], [-3.374, 7.162, 12.354], [-7.77, 7.185, 12.377], [-0.058, 0.042, 13.087], [-4.436, -0.043, 13.082], [-0.055, 2.906, 13.087], [-4.438, 2.828, 13.081], [-0.052, 5.775, 13.076], [-4.44, 5.696, 13.092], [-0.6, 1.485, 14.115], [-4.97, 1.38, 14.112], [-0.587, 4.357, 14.111], [-4.976, 4.244, 14.115], [-0.613, 7.22, 14.096], [-4.944, 7.119, 14.135], [-7.223, 8.598, 16.61], [-6.379, 6.05, 16.6], [-5.489, 3.501, 16.55], [-4.594, 9.523, 16.556], [-9.862, 7.689, 16.534], [-8.98, 5.091, 16.565], [-8.076, 2.538, 16.62], [-3.733, 6.904, 16.558], [-11.632, 4.301, 16.619], [-10.72, 10.313, 16.541], [-6.335, 10.337, 18.745], [-5.459, 7.758, 18.74], [-4.589, 5.17, 18.744], [-3.705, 2.58, 18.731], [-8.993, 9.448, 18.739], [-8.115, 6.871, 18.737], [-7.224, 4.302, 18.741], [-11.62, 8.608, 18.696], [-10.746, 6.027, 18.727], [-9.864, 3.434, 18.749], [-7.222, 8.604, 20.944], [-6.342, 6.022, 20.944], [-5.463, 3.44, 20.944], [-4.583, 9.464, 20.944], [-9.86, 7.743, 20.944], [-8.981, 5.161, 20.944], [-8.101, 2.58, 20.944], [-3.704, 6.882, 20.944], [-11.62, 4.301, 20.944], [-10.74, 10.325, 20.944], [-6.342, 10.325, 22.981], [-5.463, 7.743, 22.981], [-4.583, 5.161, 22.981], [-3.704, 2.58, 22.981], [-8.981, 9.464, 22.981], [-8.101, 6.882, 22.981], [-7.222, 4.301, 22.981], [-11.62, 8.604, 22.981], [-10.74, 6.022, 22.981], [-9.86, 3.44, 22.981]]}, "structure_relaxed_by_DFT": {"cell_angstrom": [[0.0, 8.606, 0.0], [-8.795, 0.0, 0.0], [0.0, 0.0, 28.481]], "elements": ["O", "O", "O", "O", "O", "O", "Ge", "Ge", "Ge", "Ge", "Ge", "Ge", "O", "O", "O", "O", "O", "O", "O", "O", "O", "O", "O", "O", "Ge", "Ge", "Ge", "Ge", "Ge", "Ge", "O", "O", "O", "O", "O", "O", "O", "O", "O", "O", "O", "O", "Ge", "Ge", "Ge", "Ge", "Ge", "Ge", "O", "O", "O", "O", "O", "O", "O", "O", "O", "O", "O", "O", "Ge", "Ge", "Ge", "Ge", "Ge", "Ge", "O", "O", "O", "O", "O", "O", "Ag", "Ag", "Ag", "Ag", "Ag", "Ag", "Ag", "Ag", "Ag", "Ag", "Ag", "Ag", "Ag", "Ag", "Ag", "Ag", "Ag", "Ag", "Ag", "Ag", "Ag", "Ag", "Ag", "Ag", "Ag", "Ag", "Ag", "Ag", "Ag", "Ag", "Ag", "Ag", "Ag", "Ag", "Ag", "Ag", "Ag", "Ag", "Ag", "Ag"], "positions_angstrom": [[-2.808, 8.596, 5.5], [-7.205, 8.596, 5.5], [-2.808, 2.859, 5.5], [-7.205, 2.859, 5.5], [-2.808, 5.728, 5.5], [-7.205, 5.728, 5.5], [-2.289, 1.425, 6.474], [-6.687, 1.425, 6.474], [-2.289, 4.294, 6.474], [-6.687, 4.294, 6.474], [-2.289, 7.162, 6.474], [-6.687, 7.162, 6.474], [-1.214, 8.606, 7.255], [-5.612, 8.606, 7.255], [-1.214, 2.868, 7.255], [-5.612, 2.868, 7.255], [-1.214, 5.737, 7.255], [-5.612, 5.737, 7.255], [-3.49, 1.433, 7.864], [-7.887, 1.433, 7.864], [-3.49, 4.301, 7.864], [-7.887, 4.301, 7.864], [-3.49, 7.17, 7.864], [-7.887, 7.17, 7.864], [-0.013, 8.605, 8.679], [-4.41, 8.605, 8.679], [-0.013, 2.868, 8.679], [-4.41, 2.868, 8.679], [-0.013, 5.736, 8.679], [-4.41, 5.736, 8.679], [-0.854, 1.434, 9.542], [-5.252, 1.434, 9.542], [-0.854, 4.303, 9.542], [-5.252, 4.303, 9.542], [-0.854, 7.172, 9.542], [-5.252, 7.172, 9.542], [-3.067, 0.001, 10.057], [-7.468, -0.002, 10.064], [-3.067, 2.869, 10.059], [-7.467, 2.867, 10.063], [-3.068, 5.737, 10.057], [-7.466, 5.735, 10.063], [-2.199, 1.437, 10.894], [-6.605, 1.431, 10.899], [-2.203, 4.305, 10.892], [-6.601, 4.299, 10.9], [-2.203, 7.175, 10.892], [-6.601, 7.167, 10.899], [-1.282, 0.007, 11.717], [-5.685, -0.008, 11.725], [-1.284, 2.876, 11.72], [-5.683, 2.859, 11.722], [-1.286, 5.744, 11.714], [-5.681, 5.73, 11.728], [-3.401, 1.424, 12.338], [-7.804, 1.442, 12.357], [-3.403, 4.294, 12.342], [-7.803, 4.31, 12.35], [-3.405, 7.163, 12.338], [-7.801, 7.178, 12.353], [-0.074, 0.028, 13.101], [-4.461, -0.029, 13.089], [-0.076, 2.895, 13.106], [-4.458, 2.841, 13.087], [-0.073, 5.763, 13.087], [-4.46, 5.709, 13.102], [-0.663, 1.466, 14.094], [-5.023, 1.4, 14.085], [-0.654, 4.345, 14.087], [-5.026, 4.26, 14.091], [-0.662, 7.202, 14.075], [-5.008, 7.139, 14.109], [-7.227, 8.609, 16.458], [-6.375, 6.059, 16.433], [-5.483, 3.498, 16.436], [-4.588, 9.509, 16.46], [-9.867, 7.702, 16.43], [-8.969, 5.113, 16.462], [-8.072, 2.556, 16.472], [-3.72, 6.896, 16.442], [-11.617, 4.302, 16.446], [-10.723, 10.314, 16.385], [-6.337, 10.338, 18.604], [-5.464, 7.756, 18.603], [-4.588, 5.172, 18.598], [-3.699, 2.587, 18.581], [-8.989, 9.453, 18.597], [-8.11, 6.877, 18.595], [-7.221, 4.307, 18.6], [-11.617, 8.61, 18.564], [-10.745, 6.02, 18.59], [-9.863, 3.428, 18.602], [-7.223, 8.604, 20.802], [-6.344, 6.022, 20.802], [-5.464, 3.441, 20.802], [-4.585, 9.465, 20.802], [-9.862, 7.744, 20.802], [-8.982, 5.162, 20.802], [-8.103, 2.58, 20.802], [-3.705, 6.883, 20.802], [-11.621, 4.301, 20.802], [-10.741, 10.326, 20.802], [-6.344, 10.326, 22.839], [-5.464, 7.744, 22.839], [-4.585, 5.162, 22.839], [-3.705, 2.58, 22.839], [-8.982, 9.465, 22.839], [-8.103, 6.883, 22.839], [-7.223, 4.301, 22.839], [-11.621, 8.604, 22.839], [-10.741, 6.023, 22.839], [-9.862, 3.441, 22.839]]}, "notes_on_the_results": {"known_limit": "The work to part is the strained film's, while the metal's surface energy is the unstrained one. The contact angle, the cap on the work of adhesion and any interface energy therefore mix the two, and may be biased where the strain changes the film's area by over 5%, as it does in this cell. The size of that bias wasn't calculated. The size of a negative barrier is unsure. Such a value says only that this method finds no barrier, with r²SCAN+rVV10's Fermi level above even HSE06's bulk conduction edge. Electrons can then enter the ceramic and bend its bands over 1 to 3 nm, so the value depends on the depth at which it's read, which here is the middle of a thin slab. On TiO₂ and titanates, and less so on NaTaO₃ and WO₃, a negative value may come more from the line-up than from bending, as it depends on which atoms place the edge. Which atoms place the edge correctly wasn't established."}, "run_times": ["search of a film's placings with PET-MAD (112 atoms): 60 s on 16 vCPUs (AMD EPYC).", "r²SCAN+rVV10 relaxation of a slab, 5 runs (40 to 112 atoms): 38 to 276 s each on 16 vCPUs (AMD EPYC, Intel Xeon).", "r²SCAN+rVV10 levels of a slab (112 atoms): 61 s on 16 vCPUs (AMD EPYC)."]}